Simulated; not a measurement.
{"formula": "C16H22Br2N2", "space_group": "P-1", "property": "electric field gradients and quadrupole couplings", "method": {"name": "r²SCAN+rVV10", "program": "dft", "known_error": "In our tests on 74 crystals, 83 quadrupole couplings of various elements lay typically 10% from the measured ones, and within 25% four times in five, though small ones can be far off."}, "notes": ["The gradients are for atoms at rest. Vzz is the tensor's principal value of largest size. A coupling is the size of eQVzz/h, for the isotope's tabulated quadrupole moment Q (Stone, IAEA, INDC(NDS)-0833, 2021). A site's number counts its element's sites in the structure's order.", "Our tests had no ²H, and no ¹⁴N in a molecule. Where water or a CH₃, NH₃ or NH₄ group turns, a measured coupling is an average, and can be far smaller.", "The remaining notes are on the crystal's structure and ground state.", "In a crystal of molecules, the gap in r²SCAN+rVV10 was typically 35 to 45% narrower than by G₀W₀ in our tests."], "caution": "Some of these results are doubtful; see the notes after them.", "values": {"sites": {"C1": {"Vzz_1e21_V_per_m2": 3.05, "asymmetry": 0.15}, "C2": {"Vzz_1e21_V_per_m2": -0.52, "asymmetry": 0.85}, "C3": {"Vzz_1e21_V_per_m2": 3.26, "asymmetry": 0.2}, "C4": {"Vzz_1e21_V_per_m2": 4.48, "asymmetry": 0.12}, "C5": {"Vzz_1e21_V_per_m2": -3.65, "asymmetry": 0.63}, "C6": {"Vzz_1e21_V_per_m2": -3.39, "asymmetry": 0.67}, "C7": {"Vzz_1e21_V_per_m2": 1.03, "asymmetry": 0.74}, "C8": {"Vzz_1e21_V_per_m2": 4.35, "asymmetry": 0.22}, "H1": {"Vzz_1e21_V_per_m2": 2.79, "asymmetry": 0.04, "isotope": "2H", "quadrupole_coupling_size_MHz": 0.193, "highest_NQR_line_MHz": 0.147}, "H2": {"Vzz_1e21_V_per_m2": 2.69, "asymmetry": 0.03, "isotope": "2H", "quadrupole_coupling_size_MHz": 0.186, "highest_NQR_line_MHz": 0.141}, "H3": {"Vzz_1e21_V_per_m2": 2.76, "asymmetry": 0.04, "isotope": "2H", "quadrupole_coupling_size_MHz": 0.191, "highest_NQR_line_MHz": 0.145}, "H4": {"Vzz_1e21_V_per_m2": 2.83, "asymmetry": 0.04, "isotope": "2H", "quadrupole_coupling_size_MHz": 0.195, "highest_NQR_line_MHz": 0.148}, "H5": {"Vzz_1e21_V_per_m2": 2.71, "asymmetry": 0.01, "isotope": "2H", "quadrupole_coupling_size_MHz": 0.187, "highest_NQR_line_MHz": 0.141}, "H6": {"Vzz_1e21_V_per_m2": 2.75, "asymmetry": 0.13, "isotope": "2H", "quadrupole_coupling_size_MHz": 0.19, "highest_NQR_line_MHz": 0.148}, "H7": {"Vzz_1e21_V_per_m2": 2.67, "asymmetry": 0.03, "isotope": "2H", "quadrupole_coupling_size_MHz": 0.184, "highest_NQR_line_MHz": 0.14}, "H8": {"Vzz_1e21_V_per_m2": 2.6, "asymmetry": 0.05, "isotope": "2H", "quadrupole_coupling_size_MHz": 0.18, "highest_NQR_line_MHz": 0.137}, "H9": {"Vzz_1e21_V_per_m2": 2.88, "asymmetry": 0.11, "isotope": "2H", "quadrupole_coupling_size_MHz": 0.199, "highest_NQR_line_MHz": 0.155}, "H10": {"Vzz_1e21_V_per_m2": 2.67, "asymmetry": 0.12, "isotope": "2H", "quadrupole_coupling_size_MHz": 0.185, "highest_NQR_line_MHz": 0.144}, "H11": {"Vzz_1e21_V_per_m2": 2.48, "asymmetry": 0.08, "isotope": "2H", "quadrupole_coupling_size_MHz": 0.171, "highest_NQR_line_MHz": 0.132}, "N": {"Vzz_1e21_V_per_m2": -1.69, "asymmetry": 0.26, "isotope": "14N", "quadrupole_coupling_size_MHz": 0.837, "highest_NQR_line_MHz": 0.683}, "Br": {"Vzz_1e21_V_per_m2": 2.95, "asymmetry": 0.51, "Vzz_axis": "at 33° to the line to its nearest atom, an H", "isotope": "79Br", "quadrupole_coupling_size_MHz": 22.0, "highest_NQR_line_MHz": 11.5}}}, "structure": {"cell": {"a": 7.348, "b": 7.644, "c": 8.182, "alpha": 94.82, "beta": 115.85, "gamma": 103.79}, "sites": [["C", "2i", 0.0181, 0.2728, 0.0423], ["C", "2i", 0.0442, 0.5627, 0.4493], ["C", "2i", 0.0604, 0.078, 0.2626], ["C", "2i", 0.07, 0.8488, 0.8757], ["C", "2i", 0.2329, 0.318, 0.0982], ["C", "2i", 0.2735, 0.1254, 0.3126], ["C", "2i", 0.2805, 0.5933, 0.5144], ["C", "2i", 0.4147, 0.7116, 0.7105], ["H", "2i", 0.0048, 1.0176, 0.6719], ["H", "2i", 0.0141, 0.6953, 0.4656], ["H", "2i", 0.043, 0.497, 0.7002], ["H", "2i", 0.0823, 0.6708, 0.0673], ["H", "2i", 0.2397, 0.8877, 0.9222], ["H", "2i", 0.3136, 0.4117, 0.0419], ["H", "2i", 0.3126, 0.4606, 0.5138], ["H", "2i", 0.3275, 0.6603, 0.4195], ["H", "2i", 0.3839, 0.0735, 0.4184], ["H", "2i", 0.3896, 0.6431, 0.8137], ["H", "2i", 0.3826, 0.8439, 0.7194], ["N", "2i", 0.3556, 0.2429, 0.2308], ["Br", "2i", 0.4409, 0.2128, 0.785]], "relaxed_in": "r²SCAN+rVV10", "starting_structure": "a measured one from the Crystallography Open Database"}, "ground_state": {"method": "r²SCAN+rVV10", "program": "dft", "energy_above_hull_meV_per_atom": 158, "magnetic_order": "none"}, "notes_on_the_results": {"notes": ["By Löwdin's projections, Br's p orbital along the axis of Vzz holds 1.91 electrons, and the two across it 1.92 each on average. These counts move charge from anions to cations, so they compare only between sites with like neighbours, and to about 0.03 electron. In our tests an imbalance of under 0.2 electron followed the gradient poorly.", "Where the asymmetry is near 1, Vzz's sign and axis say little.", "The remaining notes are on the crystal's structure and ground state.", "Its volume ends 6% smaller than in the measured structure from which it began. The calculation leaves out thermal and zero-point expansion."]}, "run_times": {"this_property": ["r²SCAN+rVV10 single point with electric field gradients (42 atoms, 100 k-points): 15 s on 16 vCPUs (AMD EPYC).", "r²SCAN+rVV10 single point (42 atoms, 100 k-points): 20 s on 16 vCPUs (AMD EPYC).", "Together these used 9.3 vCPU-minutes."]}}